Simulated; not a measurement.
{"formula": "Li2SO4·H2O", "space_group": "P2_1", "property": "an insulator's quasiparticle gap, with spin–orbit coupling", "method": {"name": "G₀W₀ with spin–orbit coupling, starting from the crystal as relaxed in r²SCAN", "program": "dft", "run_in": "G₀W₀ from r²SCAN", "as_run": ["G₀W₀ from r²SCAN, by the DFT code, on the structure that r²SCAN relaxed in the DFT code, with the screening's full dependence on frequency and without phonons."], "in_general": "One step of many-body perturbation theory corrects the band edges, usually r²SCAN's. With elements beyond Ni, each then moves as spin–orbit coupling moves it in r²SCAN. Excitons and phonons are left out. On 23 heavy-atom crystals it missed measured gaps by 0.2 eV on average and 0.9 at worst, mostly too wide. Beyond those, CsF's was 0.8 too narrow. Copper's filled d levels make gaps about 1 eV too narrow, probably partly because our basis is incomplete. The DFT code calculates the quasiparticle levels, and r²SCAN's with and without the coupling. Our own scripts extrapolate the first in plane waves and k-points, interpolate them onto the crystal's denser bands, and add the coupling's effect.", "caveats": ["Leaving out phonons usually makes such a gap too wide, but G₀W₀ itself can fall short here, and the two errors then partly cancel: against measured gaps with the phonons' narrowing removed, G₀W₀ from r²SCAN was 0.3 eV too narrow in MgO and 0.9 in LiF.", "No parameter was fitted to measurement, but r²SCAN is G₀W₀'s usual start here because it came nearest to measured gaps in tests, which may have included this crystal."]}, "notes": ["G₀W₀ from r²SCAN, by the DFT code, on the structure that r²SCAN relaxed in the DFT code, with the screening's full dependence on frequency and without phonons.", "Leaving out phonons usually makes such a gap too wide, but G₀W₀ itself can fall short here, and the two errors then partly cancel: against measured gaps with the phonons' narrowing removed, G₀W₀ from r²SCAN was 0.3 eV too narrow in MgO and 0.9 in LiF."], "structure": {"cell": {"a": 5.457, "b": 4.82, "c": 8.134, "beta": 107.05}, "sites": [["Li", "2a", 0.0593, 0, 0.3953], ["Li", "2a", 0.1959, 0.5099, 0.0068], ["H", "2a", 0.4719, 0.8927, 0.3149], ["H", "2a", 0.4931, 0.6348, 0.5485], ["S", "2a", 0.209, 0.0122, 0.7919], ["O", "2a", 0.0645, 0.124, 0.621], ["O", "2a", 0.1028, 0.1331, 0.9244], ["O", "2a", 0.1764, 0.7065, 0.79], ["O", "2a", 0.4138, 0.9645, 0.4088], ["O", "2a", 0.4811, 0.0869, 0.8287]], "relaxed_in": "r²SCAN", "starting_structure": "a measured one from the Crystallography Open Database"}, "values": {"band_gap_by_G₀W₀_in_eV": 9.8, "least_direct_gap_by_G₀W₀_in_eV": 9.8, "excess_of_the_least_direct_gap_over_the_band_gap_by_G₀W₀_in_eV": 0}, "notes_on_the_results": {"notes": ["Band gap by G₀W₀: 9.80 eV, direct, at Γ. Other k-points, in another valley or along a flat band, lie so near an edge in energy that whether the gap is direct is too close to tell. Taken at face value, the valence band is 0.01 eV lower at the zone-boundary point k = (0, 0.5, 0) than at Γ. Here k is in the reciprocal axes of the conventional cell. No atom is heavy enough for spin–orbit coupling to matter, so it wasn't calculated.", "In r²SCAN, G₀W₀'s two edge states lie 6.48 eV apart. With bare exact exchange in place of r²SCAN's exchange and correlation they would lie 16.2 eV apart, so screening takes back 6.4 eV. The quasiparticles' weights Z are 0.82 at the top and 0.89 at the bottom.", "Convergence: 32 k-points, with the screening and the empty bands cut off at 100 eV, give an unconverged 9.11 eV. Extrapolating the mesh, from 16 and 32 points, changes that by −0.01 eV. Extrapolating the basis, by runs with harder PAW files and cutoffs of up to 260 eV on a coarser mesh, and by a remainder that is fitted to higher cutoffs in small cells, changes it by +0.70 eV. The numerical error is about ±0.10 eV, mostly from the basis."], "on_the_method": {"caveats": ["The numerical error is about ±0.10 eV, mostly from the basis."], "uncertainty_of_the_calculation": {"band gap": "0.1 eV"}}}, "run_times": {"this_calculation": ["G₀W₀@r²SCAN quasiparticle energies with their ground state, 4 runs (20 atoms): from 35 s (4 k-points, 508 bands, 100 eV screening cutoff) to 3.6 min (4 k-points, 1,028 bands, 165 eV screening cutoff) on 4 vCPUs (AMD EPYC), summing to 8.3 min.", "G₀W₀@r²SCAN quasiparticle energies with their ground state, 2 runs (20 atoms): 3.1 min (32 k-points, 508 bands, 100 eV screening cutoff) and 6.5 min (4 k-points, 1,991 bands, 260 eV screening cutoff) on 16 vCPUs.", "r²SCAN single point with band energies (20 atoms, 48 k-points, bands at 10 k-points): 10 s on 4 vCPUs (AMD EPYC).", "Together these used 3.1 vCPU-hours."]}}